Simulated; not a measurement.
{"formula": "FeSe2", "space_group": "Pnnm", "property": "a first look at the mean thermal expansion and, from orthorhombic up, each axis's", "method": {"name": "quasi-harmonic phonons in a learned potential, starting from the crystal as relaxed in r²SCAN", "program": "the learned potential PET-MAD", "settings": {"potential": "PET-MAD"}, "run_in": "PET-MAD", "by_quantity": ["bulk modulus: PET-MAD, Reuss's bound at 300 K, on a structure that the potential relaxed and DFT didn't", "Grüneisen parameter: PET-MAD, quasi-harmonic to first order, on a structure that the potential relaxed and DFT didn't, at 300 K", "heat capacity: PET-MAD, quasi-harmonic to first order, at constant pressure, on a structure that the potential relaxed and DFT didn't, at 300 K", "linear thermal expansion: PET-MAD, quasi-harmonic to first order, on a structure that the potential relaxed and DFT didn't, at 300 K; a mean over directions", "mean linear thermal expansion: PET-MAD, quasi-harmonic to first order, on a structure that the potential relaxed and DFT didn't; a mean over directions"], "in_general": "The potential, not DFT, relaxes the crystal, whose phonons are calculated with it pulled and pushed. Grüneisen's relation gives the expansion, at the volume of 0 K. A potential's phonons can change erratically with strain. Which axis expands most is often wrong. The potential gives the forces and stresses. Our own scripts relax the crystal and take its compliance and force constants by finite differences, phonopy interpolates those, and the scripts sum over the modes.", "caveats": ["This first-order formula was chosen here over the full quasi-harmonic one because it matched measured expansions better, and this crystal may have been among those compared."]}, "caution": "Some of these results are doubtful; see the notes after them.", "structure": {"cell": {"a": 4.783, "b": 5.759, "c": 3.583}, "sites": [["Fe", "2a", 0, 0, 0], ["Se", "4g", 0.2134, 0.3697, 0]], "relaxed_in": "r²SCAN", "starting_structure": "a measured one from the Crystallography Open Database"}, "values": {"mean_linear_thermal_expansion_at_300_K_by_a_learned_potential_in_10⁻⁶/K": 8.2, "mean_linear_thermal_expansion_from_300_to_1000_K_by_a_learned_potential_in_10⁻⁶/K": 8.8, "mean_Grüneisen_parameter_at_300_K_by_a_learned_potential": 1.25, "thermal_pressure_coefficient_at_300_K_by_a_learned_potential_in_MPa/K": 2.85, "Reuss_bulk_modulus_at_300_K_by_a_learned_potential_in_GPa": "114.0 (and 116.5 at 0 K without vibrations)", "heat_capacity_at_constant_pressure_at_300_K_by_a_learned_potential_in_J/(K·mol_of_atoms)": 23.1, "thermal_expansion_along_a_at_300_K_by_a_learned_potential_in_10⁻⁶/K": 9.8, "thermal_expansion_along_b_at_300_K_by_a_learned_potential_in_10⁻⁶/K": 9.2, "thermal_expansion_along_c_at_300_K_by_a_learned_potential_in_10⁻⁶/K": 5.7}, "notes_on_the_results": {"notes": ["Thermal expansion, quasi-harmonic to first order, in the learned potential PET-MAD, which learned r²SCAN. The potential itself relaxed the crystal, to 16.54 Å³ per atom, and every value here is for that structure, which DFT didn't relax. The phonons are on a dense mesh, with the crystal pulled and pushed a little. The axes are those of its cell in Pnnm, with a = 4.78, b = 5.77 and c = 3.59 Å. The values along them are very unsure: the length of our pulls alone can part two equivalent directions by 10 × 10⁻⁶/K, as it did when hcp Zr was treated as orthorhombic. It leaves out electrons, spins, defects, melting and other changes of phase, and any anharmonicity beyond the modes' shift with strain.", "At 300 K the mean linear coefficient is 8.2 × 10⁻⁶/K: 9.8 along a, 9.2 along b and 5.7 along c. The mean coefficient is 4.3 at 100 K, 7.4 at 200 K, 8.6 at 400 K, 8.8 at 500 K, 8.9 at 700 K, 9.0 at 1000 K and 9.0 at 1300 K, and averages 8.8 from 300 to 1000 K. The modes and the stiffness are kept as at 0 K, so a real crystal's coefficient usually rises further when hot.", "At 300 K the coefficient is the mean Grüneisen parameter, 1.25, times the heat capacity, 2.28 J/(K cm³), over three times the bulk modulus, 115.3 GPa by Reuss's bound, all at the volume that zero-point motion gives at 0 K. The first two multiply to the thermal pressure coefficient, by which the pressure rises at fixed volume: 2.85 MPa/K.", "The lowest third of the modes, at 140 cm⁻¹ on average and with 84% of their kinetic energy on Se, have a Grüneisen parameter of 0.95, and add 2.2 × 10⁻⁶/K to the mean coefficient. For the middle third (209 cm⁻¹, 89% on Se) those are 1.36 and 3.0, and for the highest (275 cm⁻¹, 73% on Fe) 1.46 and 3.0.", "If the cell were held, the thermal pressure would grow by 3.08 along a, 3.31 along b and 2.28 along c, in MPa/K. The compliances that turn that into strain, at the volume of 0 K, are S₁₁ = 5.37, S₂₂ = 3.75, S₃₃ = 5.23, S₁₂ = −0.84, S₁₃ = −1.74 and S₂₃ = −0.25 per TPa.", "Zero-point motion changes the static crystal's volume by +0.43%, and warming to 300 K by a further +0.47%. That takes the bulk modulus from the static crystal's 116.5 GPa to 114.0. The heat capacity at 300 K is 22.8 J/(K·mol of atoms) at constant volume, and 23.1 at constant pressure."], "on_the_method": {"caveats": ["The phonons are on a dense mesh, with the crystal pulled and pushed a little. The axes are those of its cell in Pnnm, with a = 4.78, b = 5.77 and c = 3.59 Å. The values along them are very unsure: the length of our pulls alone can part two equivalent directions by 10 × 10⁻⁶/K, as it did when hcp Zr was treated as orthorhombic. It leaves out electrons, spins, defects, melting and other changes of phase, and any anharmonicity beyond the modes' shift with strain."]}}, "run_times": {"this_calculation": ["The learned potential PET-MAD, relaxation (6 atoms): 22 s on 4 vCPUs (AMD EPYC).", "The learned potential PET-MAD, relaxation, and quasi-harmonic phonons in supercells (6-atom unit cell): 3.2 min on 4 vCPUs (AMD EPYC).", "Together these used 14 vCPU-minutes."]}}